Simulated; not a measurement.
{"formula": "NiPdSn", "space_group": "P2_1/m", "property": "plasma frequency and Fermi velocity", "method": {"name": "r²SCAN", "program": "The DFT code and BoltzTraP2 26.3.1", "known_error": "In our tests on 28 metals, its plasma frequencies missed the measured ones by 13% in the median and were mostly too high, most of all in the magnets Fe and FeSn, at 1.7 and 2.6 times the measured."}, "notes": ["BoltzTraP2 interpolated the bands from 1592 irreducible k-points. The sums over the Fermi surface are at 300 K, without spin–orbit coupling. The plasma frequency is Drude's, unscreened. All electrons are taken to have one mean free path λ, which isn't calculated. Correlations that make electrons heavier are left out."], "values": {"plasma_frequency_eV": 4.25, "rms_fermi_velocity_1e5_m_per_s": 5.0, "resistivity_times_mean_free_path_1e-16_ohm_m2": 15.7, "lowest_plasma_frequency_eV": 3.63, "highest_plasma_frequency_eV": 5.2, "resistivity_times_mean_free_path_along_best_axis_1e-16_ohm_m2": 11.8, "resistivity_times_mean_free_path_along_worst_axis_1e-16_ohm_m2": 20.0}, "structure": {"cell": {"a": 3.928, "b": 3.776, "c": 6.395, "beta": 98.93}, "sites": [["Ni", "2e", 0.2495, 0.25, 0.4951], ["Pd", "2e", 0.833, 0.25, 0.8342], ["Sn", "2e", 0.6821, 0.25, 0.2327]], "relaxed_in": "r²SCAN", "starting_structure": "a calculated one from the Alexandria database"}, "ground_state": {"method": "r²SCAN", "program": "dft", "energy_above_hull_meV_per_atom": 51, "magnetic_order": "none"}, "notes_on_the_results": {"notes": ["The plasma frequency is 5.20 eV at 12° from [10−1], 3.74 at 15° from [101] and 3.63 along b, with a root mean square of 4.25. On their own k-mesh, these sums have 0.43 states per eV and atom at the Fermi level.", "The resistivity times λ is 11.8 × 10⁻¹⁶ Ω m² at 22° from [10−1], 17.6 along b and 20.0 at 5° from [101], with a harmonic mean of 15.7."]}, "run_times": {"this_property": ["r²SCAN single point with band energies (6 atoms, 480 k-points, bands at 218 k-points): 18 s on 4 vCPUs (AMD EPYC).", "r²SCAN single point with band energies, 4 runs (6 atoms, 480 k-points): from 8 s (bands at 320 k-points) to 16 s (bands at 1,592 k-points) on 16 vCPUs (AMD EPYC), summing to 42 s.", "BoltzTraP2, band interpolation and Boltzmann transport, 3 runs (6 atoms, 4 bands): from 7 s (218 irreducible k-points) to 14 s (1,592 irreducible k-points) on 4 vCPUs (Intel Xeon), summing to 29 s.", "Together these used 14 vCPU-minutes."]}}